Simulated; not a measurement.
{"formula": "BaEu(CN2)Br2", "space_group": "Cm", "property": "refractive index and optical absorption", "method": {"name": "r²SCAN by independent particles, moved to HSE06's gap, without excitons, local fields, phonons or spin–orbit coupling", "program": "dft", "known_error": "We have no test on magnets, and in our tests on 54 other crystals with direct gaps over 1.2 eV, it missed the refractive index measured below the gap by 3% on average."}, "notes": ["The onsets share the error of HSE06's gap. In our tests on three rock-salt chalcogenides of divalent europium, HSE06's gap was 1 to 1.5 eV narrower than the measured one, and we have no test on its other compounds.", "The remaining notes are on the crystal's structure and ground state.", "r²SCAN can make the volume of a compound of divalent Eu 5% too small.", "r²SCAN puts europium's filled 4f states too high, so the real gap may be much wider than r²SCAN's.", "r²SCAN can choose the wrong magnetic order, or give one to a crystal that really has none."], "caution": "Some of these results are doubtful; see the notes after them.", "structure": {"cell": {"a": 10.104, "b": 4.474, "c": 7.672, "beta": 96.88}, "sites": [["Ba", "2a", 0, 0, 0], ["Eu", "2a", 0.3577, 0, 0.5704], ["C", "2a", 0.6746, 0, 0.7699], ["N", "2a", 0.5616, 0, 0.8151], ["N", "2a", 0.7875, 0, 0.7244], ["Br", "2a", 0.0479, 0, 0.4494], ["Br", "2a", 0.3107, 0, 0.1521]], "relaxed_in": "r²SCAN", "starting_structure": "a calculated one from the Open Quantum Materials Database"}, "values": {"refractive_index_at_long_wavelengths": 1.82, "electronic_permittivity": 3.31, "refractive_index_at_589_nm": 1.86, "refractive_index_at_589_nm_by_polarisation": {"along b": 1.79, "at 21° from c": 1.79, "at 14° from a": 2.0}, "birefringence_at_long_wavelengths": 0.199, "birefringence_at_589_nm": 0.212, "abbe_number": 23, "onset_of_direct_absorption_at_1_per_μm_eV": 3.37, "onset_above_band_gap_eV": 0.26, "onset_of_direct_absorption_at_10_per_μm_eV": 3.55, "direct_absorption_at_589_nm_per_μm": 0, "efficiency_of_an_ideal_solar_cell_0.5_μm_thick_by_direct_absorption_percent": 1.8}, "ground_state": {"method": "r²SCAN", "program": "dft", "energy_above_hull_meV_per_atom": 25, "magnetic_order": "ferromagnetic", "kind_of_order_is_decided_in_this_method": false}, "notes_on_the_results": {"notes": ["Every transition is moved up by 1.96 eV, which makes the least direct gap 3.22 eV, as in HSE06. The band gap in HSE06 is 3.11 eV, and without phonons nothing is absorbed between the two.", "The transition across r²SCAN's least direct gap, at Γ, is weak: its Kane energy 2|p|²/m is 0.03 eV, as a mean over polarisations. That is summed over the 4 transitions within about 0.03 eV of the lowest. No transition at that point up to 3.0 eV higher has a mean Kane energy of 1 eV.", "The polarisations' onsets lie close together: their spread, from where one reaches 1 per μm to where all do, is 0.07 eV.", "Up to 10 eV, the mean ε₂, smoothed by 0.1 eV, has peaks of 1.1 at 3.6 eV and 5.6 at 9.4 eV.", "Sunlight (AM1.5G) offers 1.3 mA/cm² above the band gap of 3.11 eV, of which a film 500 nm thick on a mirror, with no reflection at its front, absorbs 0.7 by direct transitions. With only the radiative loss of a perfect absorber with that gap, a film's efficiency would be 1.8%. That is as uncertain as the absorption near the edge.", "The shift exceeds the gap that it corrects, so the strength of the absorption near the edge is uncertain. Where that absorption is strong, the index is uncertain too, even at long wavelengths. In a magnet one shift for all transitions is crude, and those within an ion's own shell, which colour many such crystals, are missing. Local fields, which are strong in a molecule or a molecular ion, would lower the index most along its bonds, and can halve the birefringence. r²SCAN misplaces the f levels of Eu, so the transitions from or to them are unreliable.", "The remaining notes are on the crystal's structure and ground state.", "The magnetic order is undecided, since the lowest states are too close to rank with confidence.", "The gap depends on the order: in r²SCAN and on the same k-points, another state, with opposed spins and no net moment, has a gap that is 0.09 eV wider."]}, "run_times": {"this_property": ["HSE06 single point with band energies (7 atoms, 50 k-points, bands at 6 k-points, spin-polarised): 31 s on 16 vCPUs (Intel Xeon).", "r²SCAN single point with independent-particle optics (7 atoms, 288 k-points, 81 bands, k·p interpolation between the k-points, spin-polarised): 62 s on 16 vCPUs (AMD EPYC).", "r²SCAN single point with independent-particle optics (7 atoms, 288 k-points, 1 k-point for the optics, 29 empty bands, spin-polarised): 76 s on 16 vCPUs (Intel Xeon).", "Together these used 45 vCPU-minutes."]}}